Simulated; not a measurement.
{"formula": "LaAu2In", "space_group": "P6_3/mmc", "property": "orbital make-up of the electronic states", "method": {"name": "r²SCAN, with Löwdin's projections of the states", "program": "our DFT code", "known_error": "In our tests on 61 crystals, our DFT code and VASP agreed within 0.05 eV on a centre and 1 point on a share nine times in ten, but another choice of orbitals often changes a share by 10 to 60% of itself, and typically moves a centre by 0.1 eV, or by 0.3 for an early metal's d and 0.7 for a metal's p."}, "notes": ["Our DFT code projects the states on free atoms' orbitals, made orthogonal by Löwdin's method, and our own script averages over energy, so counts and shares are approximate.", "A shell's centre is the mean energy of the middle 80% of its filled states, over all its element's atoms, and its marks are the means around their 10% and 90% points. Its count includes its share of the bonds, so a formally empty shell has one too.", "Energies are from the Fermi level, and states are counted down to −12 eV, or −17 for La 5d, In 5s and In 5p. A shell may have gaps between its marks, so its centre is a mean and needn't be a level. Weight in a distant band can pull a mark far out, and the centre too.", "Densities of states are of both spins, and are converged to about 5%, except beside narrow peaks and in dips. Those at the Fermi level are averaged over about 0.1 eV, so beside a steep edge they take in its tail.", "The rest of the states lies in shells that aren't named, such as most elements' outer s, or in no orbital, as between the atoms. Most metals' empty p shells aren't projected on, so their neighbours' counts and shares take in part of that weight.", "The d shell of La is wide enough to take in part of the neighbours' states, so its weight in the filled states and at the Fermi level can be too high.", "The f shell of La is empty in the free atom, so its count is mixed in from other states, and its weight in the filled states and at the Fermi level depends much on the projection.", "These states are calculated without spin–orbit coupling, which would split Au 5d and In 5p."], "values": {"filled_shells": {"La 5d": {"electrons_per_atom": 2.2, "centre_eV": -2.79, "lower_mark_eV": -6.3, "upper_mark_eV": -0.2}, "La 4f": {"electrons_per_atom": 0.2, "centre_eV": -2.34, "lower_mark_eV": -5.5, "upper_mark_eV": -0.2}, "Au 5d": {"electrons_per_atom": 9.6, "centre_eV": -4.78, "lower_mark_eV": -5.7, "upper_mark_eV": -3.7}, "In 5s": {"electrons_per_atom": 1.3, "centre_eV": -5.71, "lower_mark_eV": -7.8, "upper_mark_eV": -1.7}, "In 5p": {"electrons_per_atom": 2.2, "centre_eV": -2.64, "lower_mark_eV": -5.9, "upper_mark_eV": -0.3}}, "states_at_the_fermi_level_per_eV_per_atom": 0.55, "mean_states_per_eV_per_atom_in_ranges_from_the_fermi_level": {"−1.5 to 0 eV": 0.45, "−0.3 to 0 eV": 0.63, "0 to 0.3 eV": 0.58, "0 to 1.5 eV": 0.42}, "shares_at_the_fermi_level_percent": {"La 5d": 38, "In 5p": 33, "Au 5d": 9, "La 4f": 4, "In 5s": 2, "the rest": 14}, "states_at_the_fermi_level_per_eV_per_atom_of_its_element": {"La 5d": 0.83, "La 4f": 0.087, "Au 5d": 0.1, "In 5s": 0.051, "In 5p": 0.71}}, "structure": {"cell": {"a": 4.853, "c": 9.353}, "sites": [["La", "2c", "1/3", "2/3", 0.25], ["Au", "4f", "1/3", "2/3", 0.5904], ["In", "2a", 0, 0, 0]], "relaxed_in": "r²SCAN", "starting_structure": "a calculated one from the Open Quantum Materials Database"}, "ground_state": {"method": "r²SCAN", "program": "our DFT code", "energy_above_hull_meV_per_atom": 12, "magnetic_order": "none"}, "notes_on_the_results": {"notes": ["Within 1.5 eV of the Fermi level the density of states, per eV and atom and averaged over about 0.1 eV, is highest (0.70) at −0.25 eV. It stays above half of that from −1.03 to +0.72 eV. Within 1.5 eV of the Fermi level it is lowest (0.25) at +1.05 eV."]}, "run_times": {"this_property": ["Our DFT code, r²SCAN single point with density of states (8 atoms, 324 k-points, 1,792-point k-mesh for the density of states): 74 s on 4 vCPUs (Intel Xeon)."]}}